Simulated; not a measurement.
{"formula": "LaRu4P12", "space_group": "Im-3", "property": "surface energy and work function", "of": {"face": "(1 0 0)", "terminations": ["LaP4, with 4 P at 1.15 Å beneath it as cut", "4 P, with 4 Ru at 0.87 Å beneath it as cut"]}, "method": {"name": "r²SCAN on a slab", "program": "dft", "known_error": "In our r²SCAN tests, work functions were 0.2 eV too low on average and up to 0.7 (37 faces of 16 crystals), and five elements' mean surface energies within 21% of measurement; compounds' are untested."}, "notes": ["The surface stress is rough: in our test on one face of a metal, it went from 0.8 to 1.9 N/m with the mesh and the thickness.", "The cut breaks 6.1 La–P (3.12 Å), 6.1 La–Ru (3.50 Å), 6.1 P–P (2.29 to 2.33 Å) and 6.1 Ru–P (2.36 Å) bonds per nm², for the two new faces together.", "The slab's two sides differ, so its energy and stress are their means, and any pair of numbers is in the order of the terminations.", "The slab is bare and stoichiometric. A learned potential (PET-OMat) chose its cut and starting positions, from which r²SCAN relaxed it, with its middle held. A reconstruction may have been missed, and no other thickness was tried."], "structure": {"cell": {"a": 8.085}, "sites": [["La", "2a", 0, 0, 0], ["Ru", "8c", 0.25, 0.25, 0.25], ["P", "24g", 0, 0.1439, 0.3583]], "relaxed_in": "r²SCAN", "starting_structure": "a calculated one from the Materials Project", "slab": {"atoms": 51, "thickness_A": 12.1, "surface_cell": {"a": 8.09, "b": 8.09, "gamma": 90.0}}}, "values": {"mean_surface_energy_J_per_m2": 1.37, "work_function_eV": [4.4, 4.92], "mean_tensile_surface_stress_averaged_over_directions_N_per_m": 0.0, "outer_atoms_move_out_from_slab_middle_A": [{"La": -0.2, "P": 0.02}, {"P": {"least": -0.26, "greatest": -0.16}}]}, "ground_state": {"method": "r²SCAN", "program": "dft", "energy_above_hull_meV_per_atom": 0, "magnetic_order": "none"}, "run_times": {"this_property": ["The learned potential PET-OMat, first guess at the structure, which DFT may not use (17 atoms): 10 s on 4 vCPUs (AMD EPYC).", "The learned potential PET-OMat, screening and relaxations of candidate slabs, 4 runs: from 60 s (at most 112 atoms, 1 face) to 3.7 min (at most 200 atoms, 1 face) on 16 vCPUs (AMD EPYC), summing to 9.7 min.", "r²SCAN relaxation in a fixed cell, 5 runs (cell with vacuum): from 44 s (34 atoms, 36 k-points, 6 steps) to 5.7 min (68 atoms, 24 k-points, 14 steps) on 16 vCPUs (AMD EPYC), summing to 14 min.", "r²SCAN single point, 9 runs: from 39 s (17 atoms, 800 k-points) to 2.2 min (68 atoms, 40 k-points, cell with vacuum) on 16 vCPUs (AMD EPYC), summing to 12 min.", "Together these used 9.5 vCPU-hours.", "These runs were for 5 cuts of its faces together."]}}